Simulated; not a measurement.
{"formula": "La3Ni4Zn2", "space_group": "C2/m", "property": "electric field gradients and quadrupole couplings", "method": {"name": "r²SCAN", "program": "our DFT code", "known_error": "In our tests on 74 crystals, 83 quadrupole couplings of various elements lay typically 10% from the measured ones, and within 25% four times in five, though small ones can be far off."}, "notes": ["The gradients are for atoms at rest. Vzz is the tensor's principal value of largest size. A coupling is the size of eQVzz/h, for the isotope's tabulated quadrupole moment Q (Stone, IAEA, INDC(NDS)-0833, 2021). A site's number counts its element's sites in the structure's order."], "caution": "Some of these results are doubtful; see the notes after them.", "values": {"sites": {"La1": {"Vzz_1e21_V_per_m2": -6.44, "asymmetry": 0.75, "Vzz_axis": "towards a neighbouring Ni", "isotope": "139La", "quadrupole_coupling_size_MHz": 32.1, "highest_NQR_line_MHz": 6.46}, "La2": {"Vzz_1e21_V_per_m2": 7.02, "asymmetry": 0.46, "Vzz_axis": "at 70° to its shortest bond (to Ni)", "isotope": "139La", "quadrupole_coupling_size_MHz": 34.9, "highest_NQR_line_MHz": 7.33}, "Ni1": {"Vzz_1e21_V_per_m2": 6.56, "asymmetry": 0.48, "isotope": "61Ni", "quadrupole_coupling_size_MHz": 25.7, "highest_NQR_line_MHz": 13.3}, "Ni2": {"Vzz_1e21_V_per_m2": 7.46, "asymmetry": 0.02, "isotope": "61Ni", "quadrupole_coupling_size_MHz": 29.2, "highest_NQR_line_MHz": 14.6}, "Zn": {"Vzz_1e21_V_per_m2": 9.29, "asymmetry": 0.27, "isotope": "67Zn", "quadrupole_coupling_size_MHz": 27.4, "highest_NQR_line_MHz": 8.11}}}, "structure": {"cell": {"a": 9.894, "b": 4.239, "c": 8.382, "beta": 98.22}, "sites": [["La", "2a", 0, 0, 0], ["La", "4i", 0.3756, 0, 0.6214], ["Ni", "4i", 0.0864, 0, 0.6402], ["Ni", "4i", 0.2582, 0, 0.9133], ["Zn", "4i", 0.3204, 0, 0.2119]], "relaxed_in": "r²SCAN", "starting_structure": "a calculated one from the Open Quantum Materials Database"}, "ground_state": {"method": "r²SCAN", "program": "our DFT code", "energy_above_hull_meV_per_atom": 0, "magnetic_order": "none"}, "notes_on_the_results": {"notes": ["The gradient at Ni1 and Ni2 is less sure than the known error says. In our repeats of gradients over 0.3 × 10²¹ V/m² that passed our other checks, our DFT code's and VASP's sizes differed by over a quarter at 17 of 48 sites of Ni and 12 of 44 of Ir, against 4% of all others.", "At Ni1, Ni2 and Zn, a coarser mesh of k-points may change the gradient by up to a quarter, or by 0.04 × 10²¹ V/m² where it is small."]}, "run_times": {"this_property": ["Our DFT code, r²SCAN single point with electric field gradients, 2 runs (9 atoms): 32 s (1,176 k-points) and 53 s (2,430 k-points) on 16 vCPUs (AMD EPYC)."]}}